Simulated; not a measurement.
{"formula": "In2Ge2O7", "space_group": "Fd-3m", "property": "point defect", "of": {"defect": "Mg on In's site"}, "method": {"name": "HSE06 supercell at one k-point, with the atoms held where r²SCAN left them after a search in PBEsol, and corrected for its size", "program": "VASP 6.6.1, with our DFT code for the band gap and the permittivities, and pydefect 0.10.1 for the correction", "known_error": "Only two deep acceptors' levels were checked, which were 0.06 and 0.13 eV deeper than measured; it binds localised holes less deeply than our study in r²SCAN, by up to 2 eV in the widest gaps."}, "notes": ["Charges from +1 to −1 were calculated, in a supercell of 88 atoms whose images lie 9.7 Å apart. There, at one mean-value k-point, away from Γ, VASP relaxed eight defect structures with PBEsol, and then, with r²SCAN, the best at each charge that the defect held. A relaxation stops, often at its first step in the second functional, once it is predicted to gain under 4 meV more in the first or 8 meV in the second, and that gain is counted. One that runs out of steps may have up to 50 meV left. The size correction (after Kumagai and Oba) uses a static permittivity of 19.8.", "Only the nearest neighbours are listed, so longer bonds may be left out.", "The remaining notes are on the crystal's structure and ground state.", "The gap of an oxide of Zn, Cd, In or tetravalent Sn in r²SCAN is often half the real one."], "caution": "Some of these results are doubtful; see the notes after them.", "structure": {"origin_choice": 2, "cell": {"a": 9.738}, "sites": [["In", "16c", 0, 0, 0], ["Ge", "16d", 0.5, 0.5, 0.5], ["O", "8a", 0.125, 0.125, 0.125], ["O", "48f", 0.4214, 0.125, 0.125]], "relaxed_in": "r²SCAN", "starting_structure": "a calculated one from the Materials Project"}, "values": {"host_band_gap_eV": 3.09, "stable_charges": [0, -1], "further_charges_may_be_stable": true, "transition_levels": [{"charges": "0/-1", "above_valence_band_eV": null, "below_conduction_band_eV": null}]}, "ground_state": {"method": "r²SCAN", "program": "our DFT code", "energy_above_hull_meV_per_atom": 0, "magnetic_order": "none"}, "notes_on_the_results": {"notes": ["VASP then ran HSE06 on three of the defect's structures and on the perfect cell, with the atoms held. Those are the states that were stable in r²SCAN or might become so, and the hybrid hasn't tested any other charge. The valence-band top is the perfect cell's highest level, moved by r²SCAN's step from its k-point to the true top, and the gap of 3.1 eV is HSE06's by our DFT code.", "As the Fermi level rises through the gap, the defect's charge goes from 0 to −1. (0/−1) isn't settled: at a charge of 0, the study in r²SCAN, with self-interaction taken out, traps its hole, and the hybrid binds it less than that study does, and by under 0.6 eV if at all, on a structure from that study. It isn't known whether the defect can turn positive.", "Counting from the valence-band top, the study from r²SCAN's energies, in the same gap, has (0/−1) at 0.95 eV. That study's energy at a charge of 0 isn't plain r²SCAN's, whose self-interaction tends to spread a carrier. The trapped hole's energy is taken from its orbital, as calculated in the same structure without that carrier.", "At a charge of −1, it has 8 O at 2.02 to 2.47 Å, where In had 8 O at 2.11 to 2.40 Å.", "With self-interaction taken out, the study in r²SCAN traps a hole 0.95 eV from the valence-band top, at a charge of 0. Methods can differ by half an eV or more on such a carrier, even on one structure.", "These further numbers aren't settled. A state at a charge of 0 isn't counted, since a carrier is bound less than in r²SCAN with its self-interaction taken out. If it is counted, then by HSE06's own states, at 0 and −1, (0/−1) lies 0.60 eV above the valence-band top.", "No starting structure put a second hole into the first one's distortion, so a state with two may lie lower than any here, which would deepen its level or add one.", "HSE06 often makes so wide a gap too narrow, by a few tenths of an eV or, in the widest, by over 2 eV, so levels may lie further from one edge or both than is given, and one just inside the true gap may be missed."]}, "run_times": {"this_property": ["Our DFT code, r²SCAN single point (22 atoms, 4×4×4 k-mesh): 5 s on 4 vCPUs (AMD EPYC 9R45).", "Our DFT code, HSE06 single point with band energies (22 atoms, 4×4×4 k-mesh, bands at 1 k-point): 37 s on 16 vCPUs (AMD EPYC).", "Our DFT code, r²SCAN single point with band energies (22 atoms, 5×5×5 k-mesh, bands at 4 k-points): 7 s on 4 vCPUs (AMD EPYC 9R45).", "Our DFT code, r²SCAN DFPT Γ-point phonons, permittivity and Born charges with their ground state (22 atoms, 4×4×4 k-mesh, further k-points of its own for the field's response): 2.2 min on 4 vCPUs (Intel Xeon).", "pydefect, finite-size charge corrections, 17 runs: 2 to 4 s each on 4 vCPUs (AMD EPYC), summing to 41 s.", "Its runs, timed or not, include those on the perfect crystal, and the semilocal search for the defect's structures."]}}